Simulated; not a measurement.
{"material": "amorphous Sb₅Se₇₂Te₂₃", "family": "infrared chalcogenide glasses", "design": {"base": "Se", "second": "Te", "second_percent": 23, "third": "Sb", "third_percent": 5, "fourth": null, "fourth_percent": 0}, "nominal_atomic_percent": {"Sb": 5.0, "Se": 72.0, "Te": 23.0}, "method": "One cell of this glass. A learned potential (a NEP) made a melt of about 100 atoms at 1400 K. The DFT code then cooled it on r²SCAN+rVV10's own forces, from 1200 to 300 K at 14 K/ps under 0.3 GPa, at Γ, with large-core PAW datasets, a cutoff of 300 eV, a smearing of 0.15 eV, steps of 10 fs and a loose convergence of the electrons. It then relaxed the atoms and the volume at 0 K, with its usual datasets. One cell's values scatter about the glass's. The load was chosen to bring six trial glasses near their measured densities when a learned potential cooled them. So fast a quench leaves more disorder than a real glass has, and the composition may really crystallise or unmix. The DFT code calculated the cells in r²SCAN+rVV10 at Γ, without spin. A cell counts as relaxed if no force is over 0.15 eV/Å. A learned potential proposes how the ions follow a strain or a field, and directions in which it slides are pinned. That can leave one cell's modulus a fifth too high. The moduli are Voigt's averages, an upper bound. Neighbours are counted within 0.4 Å of the sum of their covalent radii but not across four-membered rings, and their means are over the atoms. The mean bond length averages each kind of bond's median. The formation energy is from the elements' crystals, in the same build and at the same cutoff but on their own k-meshes, with no correction. The electrons' responses are plain r²SCAN's. ε∞ and the Born charges are by perturbation theory, on a shifted 2×2×2 mesh. The spectrum is the DFT code's, of independent electrons on a 2×2×2 mesh, with the empty bands raised by HSE06's shift. Tauc's line is fitted where α is 100,000 to 400,000 per cm. The index is at 1550 nm, from that spectrum alone. The index leaves out the defects' absorption, below the Tauc gap or under 0.25 eV in r²SCAN. From that cut up to the foot of the range of Tauc's fit, or to 0.2 eV above the cut if that is higher, ε₂ is capped by a curve of Tauc's form, (1 − cut/E)², which is scaled to meet the spectrum there, so that ε₂ falls to zero with no step. That shape is a choice. The cut, and the share of ε₂ that the cap keeps, are the whole glass's. A nearly gapless cell's index can be a fifth from the others'. In plain r²SCAN this cell's gap is 0.92 eV at Γ, but 0.77 eV on the spectrum's mesh, so a gap at Γ overstates its band gap.", "check_against_measurements": "None of these values has been checked against measurements.", "atoms_in_the_cell": {"Sb": 4, "Se": 71, "Te": 23}, "density_g_per_cm3": 4.642, "youngs_modulus_gpa": null, "mean_coordination": 2.102, "mean_bond_length_angstrom": 2.499, "formation_energy_ev_per_atom": 0.07, "static_dielectric_constant": 12.878, "refractive_index": 3.007, "tauc_gap_ev": 1.258, "bulk_modulus_gpa": null, "shear_modulus_gpa": null, "electronic_dielectric_constant": 8.954, "hse06_gap_between_levels_at_gamma_ev": 1.309, "failures": [], "structure_relaxed_by_dft": {"cubic_cell_side_angstrom": 14.782, "positions_angstrom": {"Sb": [[8.311, 11.05, 12.173], [0.865, 6.571, 1.447], [4.528, 7.895, 1.6], [4.546, 12.773, 6.839]], "Se": [[10.807, 10.366, 7.098], [10.195, 11.165, 10.318], [1.677, 4.254, 3.147], [9.809, 10.089, 14.102], [6.062, 7.974, 9.403], [1.696, 6.635, 3.869], [12.842, 6.279, 12.079], [1.273, 0.529, 9.768], [13.949, 7.217, 6.46], [13.053, 1.084, 6.233], [7.808, 2.243, 4.274], [12.38, 7.502, 8.121], [9.529, 3.491, 0.863], [10.747, 0.727, 2.753], [8.421, 13.699, 12.715], [6.87, 12.055, 7.928], [3.261, 10.094, 0.728], [5.327, 1.661, 12.71], [11.334, 7.245, 0.695], [12.521, 6.845, 2.712], [11.307, 3.732, 8.609], [14.442, 3.382, 0.472], [13.956, 13.73, 2.198], [1.096, 1.89, 1.617], [8.22, 5.687, 6.067], [4.676, 2.86, 4.289], [11.184, 2.163, 10.392], [13.466, 8.994, 9.699], [3.744, 11.491, 8.925], [6.581, 8.166, 0.029], [5.869, 12.953, 3.081], [12.85, 12.419, 12.586], [3.576, 0.804, 3.996], [10.724, 12.716, 6.869], [7.967, 5.937, 2.891], [11.831, 5.427, 14.022], [1.336, 11.54, 9.08], [4.324, 0.488, 7.651], [7.176, 9.621, 3.441], [8.905, 8.04, 3.265], [3.055, 1.956, 13.347], [11.592, 9.591, 5.031], [2.241, 14.592, 13.153], [2.493, 13.589, 0.52], [13.856, 2.298, 13.267], [5.818, 11.195, 14.225], [10.464, 13.076, 3.185], [0.323, 12.676, 0.456], [3.619, 0.294, 9.861], [2.636, 10.117, 4.049], [10.529, 0.235, 9.224], [13.894, 9.335, 5.27], [10.596, 5.73, 5.982], [1.247, 4.389, 10.876], [7.085, 13.529, 9.743], [0.675, 13.608, 8.251], [3.287, 9.589, 11.69], [14.36, 9.075, 14.049], [3.069, 6.371, 0.068], [8.239, 0.556, 8.722], [8.564, 5.914, 11.584], [4.711, 5.423, 8.122], [14.114, 12.393, 4.161], [3.94, 4.134, 2.429], [1.015, 5.605, 8.809], [4.927, 7.812, 5.704], [10.165, 1.692, 4.746], [9.97, 2.614, 13.465], [6.657, 9.445, 5.722], [8.288, 13.884, 0.235], [5.994, 4.664, 14.601]], "Te": [[6.759, 2.218, 14.769], [7.845, 3.838, 10.257], [4.721, 7.474, 11.487], [8.544, 8.088, 10.214], [5.124, 4.049, 10.282], [1.844, 12.598, 4.589], [14.09, 1.76, 3.798], [11.536, 9.151, 11.311], [2.579, 4.311, 7.297], [0.626, 6.347, 12.348], [4.709, 11.69, 11.911], [7.614, 3.26, 6.568], [11.584, 4.75, 3.868], [11.792, 0.902, 13.79], [1.387, 0.949, 5.415], [13.548, 3.223, 7.574], [8.904, 13.023, 5.121], [11.618, 11.839, 14.655], [0.884, 9.539, 1.596], [5.712, 13.532, 0.753], [0.238, 10.824, 12.41], [8.159, 5.948, 0.269], [2.812, 8.997, 6.349]]}}, "notes_on_the_results": {"why_null": "Values of youngs_modulus_gpa, bulk_modulus_gpa and shear_modulus_gpa that aren't known to be sound are left out."}, "run_times": ["melt and quench on a learned NEP in LAMMPS, and an anneal on PET-MAD-S 1.6, of which only 4 hot melts are used here, 6 runs (98 to 102 atoms): 835 to 1,178 s each on 4 vCPUs (AMD EPYC).", "r²SCAN+rVV10 dynamics in the DFT code, for one of a quench's four stages, 16 runs (98 to 102 atoms): 206 to 347 s each on one H100.", "r²SCAN+rVV10 relaxation, 4 runs (98 to 102 atoms): 143 to 683 s each on 8 vCPUs (AMD EPYC, Intel Xeon).", "r²SCAN optical spectrum and HSE06 levels in the DFT code, 4 runs (98 to 102 atoms): 150 to 195 s each on 16 vCPUs (AMD EPYC).", "r²SCAN+rVV10 elastic constants in the DFT code, with the ions' moves proposed by the learned potential PET-MAD-S 1.6, 4 runs (98 to 102 atoms): 282 to 506 s each on 16 vCPUs (AMD EPYC).", "r²SCAN response to a field in the DFT code, 4 runs (98 to 102 atoms): 20 to 32 s each on one H100.", "r²SCAN+rVV10 force constants in the DFT code, along moves proposed by the learned potential PET-MAD-S 1.6, 4 runs (98 to 102 atoms): 149 to 344 s each on 16 vCPUs (AMD EPYC, Intel Xeon)."]}